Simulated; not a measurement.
{"formula": "Ba8IrAu2", "space_group": "C2/m", "property": "electric field gradients and quadrupole couplings", "method": {"name": "r²SCAN+rVV10", "program": "our DFT code", "known_error": "In our tests on 74 crystals, 83 quadrupole couplings of various elements lay typically 10% from the measured ones, and within 25% four times in five, though small ones can be far off."}, "notes": ["The gradients are for atoms at rest. Vzz is the tensor's principal value of largest size. A coupling is the size of eQVzz/h, for the isotope's tabulated quadrupole moment Q (Stone, IAEA, INDC(NDS)-0833, 2021). A site's number counts its element's sites in the structure's order. The gradients are calculated with harder PAW data than usual, which can change the gradients at elements other than Au by about a tenth.", "Spin–orbit coupling is left out, which can move the gradients at and beside Ir and Au. In our tests it moved some heavy elements' by next to nothing, and Bi's in Bi₂Se₃ by over half.", "The gradient at Ir is less sure than the known error says. In our repeats of gradients over 0.3 × 10²¹ V/m² that passed our other checks, our DFT code's and VASP's sizes differed by over a quarter at 17 of 48 sites of Ni and 12 of 44 of Ir, against 4% of all others."], "caution": "Some of these results are doubtful; see the notes after them.", "values": {"sites": {"Ba1": {"Vzz_1e21_V_per_m2": -2.69, "asymmetry": 0.96, "isotope": "137Ba", "quadrupole_coupling_size_MHz": 15.3, "highest_NQR_line_MHz": 8.77}, "Ba2": {"Vzz_1e21_V_per_m2": -3.97, "asymmetry": 0.4, "isotope": "137Ba", "quadrupole_coupling_size_MHz": 22.6, "highest_NQR_line_MHz": 11.6}, "Ba3": {"Vzz_1e21_V_per_m2": -4.7, "asymmetry": 0.8, "isotope": "137Ba", "quadrupole_coupling_size_MHz": 26.8, "highest_NQR_line_MHz": 14.7}}}, "structure": {"cell": {"a": 15.14, "b": 9.163, "c": 7.857, "beta": 91.18}, "sites": [["Ba", "4i", 0.1198, 0, 0.3065], ["Ba", "4i", 0.3692, 0, 0.6567], ["Ba", "8j", 0.1177, 0.2353, 0.8429], ["Ir", "2a", 0, 0, 0], ["Au", "4i", 0.261, 0, 0.9976]], "relaxed_in": "r²SCAN+rVV10", "starting_structure": "a calculated one from the Alexandria database"}, "ground_state": {"method": "r²SCAN+rVV10", "program": "our DFT code", "energy_above_hull_meV_per_atom": 51, "magnetic_order": "none"}, "notes_on_the_results": {"notes": ["By Löwdin's projections, Au's d orbitals hold 9.69 electrons, and dxy + dx²−y² − (dxz + dyz)/2 − dz² is +0.01, with z along the axis of Vzz. These counts move charge from anions to cations, so they compare only between sites with like neighbours, and to about 0.03 electron. A positive imbalance makes Vzz more positive, but uneven p orbitals, which aren't counted, often outweigh it.", "At Ba1, Ba2, Ba3 and Ir, a coarser mesh of k-points may change the gradient by up to a quarter, or by 0.04 × 10²¹ V/m² where it is small.", "Where the asymmetry is near 1, Vzz's sign and axis say little.", "The remaining notes are on the crystal's structure and ground state.", "Another structure of this formula, one from Alexandria in space group C2/m too but with its atoms arranged differently, lies 16 meV per atom below the crystal."]}, "run_times": {"this_property": ["Our DFT code, r²SCAN+rVV10 single point with electric field gradients, 2 runs (11 atoms, 800 eV cutoff): 96 s (192 k-points) and 3.9 min (360 k-points) on 16 vCPUs (Intel Xeon).", "Our DFT code, r²SCAN+rVV10 single point (11 atoms, 192 k-points): 37 s on 16 vCPUs (Intel Xeon).", "Together these used 98 vCPU-minutes."]}}